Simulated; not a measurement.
{"formula": "LaCr4Am3O12", "space_group": "Pm", "property": "Bader charges", "method": {"name": "r²SCAN+U (U = 1 eV on Cr), with Bader's analysis of the density", "program": "our DFT code", "known_error": "In our tests on over 100 crystals, our DFT code's and VASP's mean charges of an element differed by 0.01 e in the median, and by about 0.3 e at most, in perchlorates, where our DFT code's match a calculation with all the electrons."}, "notes": ["A Bader charge is not an oxidation state: in a salt it's usually smaller, and in an alloy it also counts how the atoms share the space.", "Our own script averages the atoms' charges, and gives any maximum of the density on a bond between two like atoms of a non-metal or metalloid to those atoms.", "The values leave out spin–orbit coupling.", "The remaining notes are on the crystal's structure and ground state.", "Nearly all the compounds of Am from which the hull is built are copies of like elements' compounds, so a missing competing phase is likelier than usual.", "A partly filled 5f shell has several states in r²SCAN, and a calculation can end in one that is up to 0.1 eV per atom above the lowest, with another gap and another ranking of the magnetic orders. In our tests against measurement, r²SCAN bound trivalent americium too weakly, by about 0.8 eV for each Am atom, and tetravalent by 0.4. So it can make americium divalent where it really isn't.", "The ground state's moments on americium are the spins alone, without the orbital moments that spin–orbit coupling brings. In trivalent americium, the usual kind, the orbital moment cancels the spin, so americium may really have no moment.", "r²SCAN puts the filled 5f levels of americium too high and the empty ones too low, so the real gap may be much wider than r²SCAN's, as it was by 1.5 to 2 eV in our tests of three dioxides.", "r²SCAN+U can choose the wrong magnetic order, or give one to a crystal that really has none."], "values": {"mean_charges_e": {"La": 2.14, "Cr": 1.86, "Am": 2.08, "O": -1.32}, "mean_basin_volumes_Å3": {"La": 16.9, "Cr": 7.3, "Am": 16.6, "O": 11.2}}, "structure": {"cell": {"a": 5.433, "b": 7.762, "c": 5.468, "beta": 90.22}, "sites": [["La", "1a", 0.0063, 0, 0.0128], ["Cr", "2c", 0.0106, 0.2515, 0.5459], ["Cr", "2c", 0.5108, 0.2516, 0.0449], ["Am", "1a", 0.5128, 0, 0.5095], ["Am", "1b", 0.0123, 0.5, 0.0813], ["Am", "1b", 0.5085, 0.5, 0.5796], ["O", "1a", 0.081, 0, 0.5566], ["O", "1a", 0.4514, 0, 0.0603], ["O", "1b", 0.5811, 0.5, 0.0274], ["O", "1b", 0.941, 0.5, 0.5306], ["O", "2c", 0.2102, 0.2872, 0.8458], ["O", "2c", 0.3117, 0.2833, 0.3462], ["O", "2c", 0.7081, 0.2166, 0.7427], ["O", "2c", 0.8095, 0.2216, 0.2473]], "relaxed_in": "r²SCAN+U (U = 1 eV on Cr)", "starting_structure": "a guess, made by putting other elements into another crystal's structure, with its cell estimated from like compounds, by learned potentials and a fit to DFT's volumes"}, "ground_state": {"method": "r²SCAN+U", "program": "our DFT code", "energy_above_hull_meV_per_atom": 3, "magnetic_order": "ferrimagnetic"}, "run_times": {"this_property": ["Our DFT code, r²SCAN+U single point with Bader charges (20 atoms, 180 k-points, spin-polarised): 3.7 min on 16 vCPUs (Intel Xeon)."]}}